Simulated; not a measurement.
{"formula": "IrO(Se2O5)(SeO3)", "space_group": "Cc", "property": "Mössbauer parameters", "of": {"nucleus": "193Ir"}, "method": {"name": "r²SCAN+rVV10", "program": "dft", "known_error": "These runs use the DFT code's usual PAW data, as the ground state did."}, "notes": ["The hyperfine field rests on the calculated magnetic order, leaves out its orbital and dipolar parts, which can be as large, and isn't given as a value. It has hardly been tested at this nucleus, and may be several times off.", "Spin–orbit coupling is left out, which can move the gradients at and beside Ir. In our tests it moved some heavy elements' by next to nothing, and Bi's in Bi₂Se₃ by over half.", "The gradients are those of the magnetic state, whose order, uneven filling of the orbitals or slight distortion can give a site a gradient or an asymmetry that the structure's symmetry forbids.", "The gradient at Ir depends on how its open d shell is filled, which spin–orbit coupling, left out here, can change. In our tests on four salts of Fe with nearly degenerate d orbitals, the splittings were mostly 1.6 to 3 times too large.", "The line was fitted to shifts from −2.26 to +0.26 mm/s, so one outside that range may be further off.", "The remaining notes are on the crystal's structure and ground state.", "Without a U, the gap in r²SCAN+rVV10 of a compound with moments on an open d shell can be several times too narrow.", "The magnetic orders were compared without spin–orbit coupling, which is strong on Ir, and can change which is lowest.", "r²SCAN+rVV10 can choose the wrong magnetic order, or give one to a crystal that really has none."], "values": {"sites": {"Ir": {"isomer_shift_mm_per_s": 0.27, "quadrupole_splitting_mm_per_s": -2.8, "Vzz_1e21_V_per_m2": -16.9, "asymmetry": 0.66, "Vzz_axis": "at 75° to its shortest bond (to O)", "contact_hyperfine_field_T": null}}}, "structure": {"cell": {"a": 13.622, "b": 6.416, "c": 9.042, "beta": 115.46}, "sites": [["Ir", "4a", 0, 0.2416, 0], ["Se", "4a", 0.1087, 0.1571, 0.3972], ["Se", "4a", 0.2632, 0.4385, 0.8318], ["Se", "4a", 0.3858, 0.0983, 0.1251], ["O", "4a", 0.0378, 0.0549, 0.4987], ["O", "4a", 0.1353, 0.3282, 0.0921], ["O", "4a", 0.1847, 0.0262, 0.8783], ["O", "4a", 0.2873, 0.2914, 0.7071], ["O", "4a", 0.3465, 0.3467, 0.0422], ["O", "4a", 0.3459, 0.3366, 0.3687], ["O", "4a", 0.4425, 0.0277, 0.9946], ["O", "4a", 0.4907, 0.3094, 0.7025], ["O", "4a", 0.5022, 0.1919, 0.2829]], "relaxed_in": "r²SCAN+rVV10", "starting_structure": "a calculated one from the Alexandria database"}, "ground_state": {"method": "r²SCAN+rVV10", "program": "dft", "energy_above_hull_meV_per_atom": 110, "magnetic_order": "ferromagnetic"}, "notes_on_the_results": {"notes": ["The parameters are for atoms at rest. Velocities are for the γ ray of 73 keV. The splitting has the sign of eQVzz, for the ground level's tabulated quadrupole moment Q of +751 mb (Stone, IAEA, INDC(NDS)-0833, 2021).", "At Ir the calculation gives a contact hyperfine field of −34.9 T, counted as positive along the crystal's net spin moment.", "By Löwdin's projections in the DFT code, Ir's d orbitals hold 6.68 electrons, and dxy + dx²−y² − (dxz + dyz)/2 − dz² is −0.32, with z along the axis of Vzz. These counts move charge from anions to cations, so they compare only between sites with like neighbours, and to about 0.03 electron. A positive imbalance makes Vzz more positive, but uneven p orbitals, which aren't counted, often outweigh it.", "The isomer shift is against Ir metal, from the density at the nucleus by a straight line that is fitted to the measured shifts of 7 sites. So few sites make the known error itself unsure, and five of them are complex ions, which we calculated in salts of our own choice.", "The remaining notes are on the crystal's structure and ground state.", "We don't give the band gap with spin–orbit coupling, which is in doubt."]}, "run_times": {"this_property": ["r²SCAN+rVV10 single point with electric field gradients (26 atoms, 108 k-points, spin-polarised): 46 s on 16 vCPUs (Intel Xeon).", "r²SCAN+rVV10 single point (26 atoms, 108 k-points, spin-polarised): 2.3 min on 16 vCPUs (AMD EPYC).", "Together these used 49 vCPU-minutes."]}}